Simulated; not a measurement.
{"series": "Sharp joins with Al-terminated Al2Ti(001)", "what_changes": "the other conductor, and with it the match of the lattices", "about": "These values are gathered from the members' own records, and the series may have further members that aren't given here. A pair of members is compared in the methods that have both. The methods disagree on it if two put it in opposite orders, each by more than any stated margin, and it's otherwise too close to tell if one is within that margin. Signs are counted likewise. A percentage is null where the mean size is within the margin. Agreement between methods doesn't show that they're right.", "quantities": [{"quantity": "the specific resistance at 300 K, in fΩ m²", "methods_and_checks": ["Landauer transmission at zero bias between perfect leads, by plane-wave DFT, with every method on one structure. The value is 1/G − (1/G₁ + 1/G₂)/2, where G₁ and G₂ are the ballistic conductances of the two leads alone. This method missed its lab check. On sharp joins of 27 pairs of elemental metals, the main method differed from the resistances measured in cold, mostly sputtered multilayers by a factor of 1.8 on average, with 16 too high, and several off by over threefold. A magnet counted by a quarter of the sum of its two spins' resistances. Without the 4 pairs that mix most in those samples the mean factor was 1.6. Where two pairs' measurements differ by over 75%, it ordered them rightly 83% of the time. Through a layer of h-BN it was many orders of magnitude under the one measurement, whose transferred sheet may not have been in clean contact. We found no usable measurement for a conducting liner, a residue or a compound's join."], "members": [{"member": "Cu(111)", "note": "18:4 cells of Cu:Al2Ti, with their closest rows 2° apart and strains of up to 2.5%. Other forms, in r²SCAN: 4.37 (0.00 J/m² higher).", "r²SCAN": 4.35, "PBEsol": 4.26, "LAK": 4.42}, {"member": "Mo(110)", "note": "14:4 cells of Mo:Al2Ti, with their closest rows 5° apart and strains of up to 2.4%.", "r²SCAN": 3.76, "PBEsol": 3.67, "LAK": 3.81}, {"member": "Ru(0001)", "note": "15:4 cells of Ru:Al2Ti, with their closest rows 13° apart and strains of up to 1.8%.", "r²SCAN": 3.78, "PBEsol": 3.68, "LAK": 3.78}], "agreement": {"margin": 0.02, "all methods": {"on_each_member's_sign": {"agree": 3, "disagree": 0}, "on_each_pair's_order": {"agree": 2, "disagree": 0, "too_close_to_tell": 1}}, "PBEsol against r²SCAN": {"on_each_member's_sign": {"agree": 3, "disagree": 0}, "on_each_pair's_order": {"agree": 2, "disagree": 0, "too_close_to_tell": 1}, "mean_difference": -0.0933, "mean_absolute_difference_as_percent_of_the_mean_size": 2.4, "mean_absolute_difference_in_changes_between_members_as_percent_of_their_mean_size": 1.7}, "LAK against r²SCAN": {"on_each_member's_sign": {"agree": 3, "disagree": 0}, "on_each_pair's_order": {"agree": 2, "disagree": 0, "too_close_to_tell": 1}, "mean_difference": 0.04, "mean_absolute_difference_as_percent_of_the_mean_size": 1.0, "mean_absolute_difference_in_changes_between_members_as_percent_of_their_mean_size": 11.9}}}, {"quantity": "the work of adhesion (the least, where several interfaces were parted), in J/m²", "methods_and_checks": ["Plane-wave DFT, at 0 K, with the other methods as single points. Works of adhesion missed our lab check, on 12 similar pairs, nearly all with Cu. Clean cells at 0 K differed from the measurements, most of which were made hot, by 99% of their size on average (10 too high)."], "members": [{"member": "Cu(111)", "note": "18:4 cells of Cu:Al2Ti, with their closest rows 2° apart and strains of up to 2.5%.", "r²SCAN": 2.95, "PBEsol": 3.07, "RPBE": 2.35}, {"member": "Mo(110)", "note": "14:4 cells of Mo:Al2Ti, with their closest rows 5° apart and strains of up to 2.4%.", "r²SCAN": 3.76, "PBEsol": 3.87, "RPBE": 3.26}, {"member": "Ru(0001)", "note": "15:4 cells of Ru:Al2Ti, with their closest rows 13° apart and strains of up to 1.8%.", "r²SCAN": 4.05, "PBEsol": 4.2, "RPBE": 3.46}], "agreement": {"margin": 0.05, "all methods": {"on_each_member's_sign": {"agree": 3, "disagree": 0}, "on_each_pair's_order": {"agree": 3, "disagree": 0}}, "PBEsol against r²SCAN": {"on_each_member's_sign": {"agree": 3, "disagree": 0}, "on_each_pair's_order": {"agree": 3, "disagree": 0}, "mean_difference": 0.127, "mean_absolute_difference_as_percent_of_the_mean_size": 3.5, "mean_absolute_difference_in_changes_between_members_as_percent_of_their_mean_size": 3.6}, "RPBE against r²SCAN": {"on_each_member's_sign": {"agree": 3, "disagree": 0}, "on_each_pair's_order": {"agree": 3, "disagree": 0}, "mean_difference": -0.563, "mean_absolute_difference_as_percent_of_the_mean_size": 15.7, "mean_absolute_difference_in_changes_between_members_as_percent_of_their_mean_size": 9.1}}}]}